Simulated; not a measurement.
{"formula": "MgIn2Bi", "space_group": "P4/mmm", "property": "optical response and colour of a metal", "method": {"name": "r²SCAN+rVV10", "program": "dft", "known_error": "In our tests on 21 metals, its reflectance near 633 nm missed the measured one by 4 percentage points in the median, but by 19 to 28 in copper, TiN and AuAl₂, and in an earlier test by 38 in VN."}, "notes": ["The spectrum is that of independent particles, without local fields or spin–orbit coupling. The free electrons' damping isn't calculated, but taken as 0.1 eV. The transitions between bands are smeared by 0.1 eV, and their lifetimes, which would smooth peaks and dips, are left out.", "A reflectance is a flat surface's at normal incidence, and the colour is that of its mirror reflection in daylight. They and ε are means over polarisations. The film is free-standing and has that mean ε, and the sunlight is AM1.5G. The sphere is far smaller than the wavelength, and a value for a range is a mean over photon energy. The dip is the lowest clear local minimum from 390 to 750 nm, and its place is only rough.", "The lowest plasmon is taken as the first energy at which ε₁ rises through zero with an ε₂ under 2, or under 5 if that zero is sharp. The strongest peak of energy loss can lie far higher. Over 8 eV ε₁ often grazes zero, so the plasmon can be many eV wide, and another zero could have counted. Its energy hasn't been tested against measurement."], "values": {"unscreened_plasma_energy_of_free_electrons_eV": 7.66, "polarisation_of_plasmon_and_onset": "none, as they are those of the mean ε", "lowest_plasmon_eV": 11.73, "interband_onset_eV": null, "reflectance_percent": {"450 nm": 77, "550 nm": 70, "633 nm": 72, "650 nm": 73}, "permittivity_at_633_nm": {"ε1": -18, "ε2": 27}, "dip_in_reflectance": {"wavelength_nm": 540, "reflectance_percent": 70}, "interband_ε2": {"0.5 eV": 48, "0.75 eV": 59, "1 eV": 40, "1.25 eV": 39, "1.5 eV": 34, "2 eV": 27, "3 eV": 13, "5 eV": 2.4}, "plasmonic_quality_−ε1/ε2_at_633_nm": 0.67, "colour_CIELAB": {"L*": 88, "a*": 3, "b*": -4, "C*": 4}, "sunlight_absorbed_by_an_opaque_piece_percent": 23, "daylight_through_a_10_nm_film_percent": 14, "width_of_hyperbolic_range_eV": 0.0, "absorption_of_a_small_sphere_in_water_um2_per_um3": {"400 to 700 nm": 8.6, "700 to 1350 nm": 2.7}, "mean_interband_ε2_from_800_to_2500_nm": 44}, "structure": {"cell": {"a": 4.409, "c": 5.389}, "sites": [["Mg", "1a", 0, 0, 0], ["In", "2e", 0, 0.5, 0.5], ["Bi", "1c", 0.5, 0.5, 0]], "relaxed_in": "r²SCAN+rVV10", "starting_structure": "a calculated one from the Alexandria database"}, "ground_state": {"method": "r²SCAN+rVV10", "program": "dft", "energy_above_hull_meV_per_atom": 92, "magnetic_order": "none"}, "notes_on_the_results": {"notes": ["With the transitions between bands, the lowest plasmon lies at 11.73 eV, where the mean ε₁ rises through zero and ε₂, with the free electrons' part, is 0.28.", "The mean ε₂ of the transitions between bands is already over 1 at 0.3 eV, the lowest energy that is looked at, so no onset is given. A clear window, in which it stays under 1 just above the plasmon, is looked for only where the plasmon lies under 5 eV.", "At 633 nm, depending on the polarisation, it reflects 71% across c and 76% along c, a contrast of 5 points.", "The absorption of a small sphere of it in water has no strong, clear peak between 0.5 and 5 eV, but rises to 72 μm² per μm³ by 5 eV. The sphere's plasmon needs ε₁ near −3.5 and a small ε₂."]}, "run_times": {"this_property": ["r²SCAN+rVV10 single point with independent-particle optics (4 atoms, 588 k-points, 294-point k-mesh for the optics, 57 bands, k·p interpolation between the k-points): 31 s on 4 vCPUs (AMD EPYC)."]}}